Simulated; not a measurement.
{"formula": "KGdMo2O8", "space_group": "P-1", "property": "refractive index and optical absorption", "method": {"name": "r²SCAN by independent particles, moved to HSE06's gap, without excitons, local fields, phonons or spin–orbit coupling", "program": "dft", "known_error": "We have no test on magnets, and in our tests on 54 other crystals with direct gaps over 1.2 eV, it missed the refractive index measured below the gap by 3% on average."}, "notes": ["In a magnet one shift for all transitions is crude, and those within an ion's own shell, which colour many such crystals, are missing. r²SCAN misplaces the f levels of Gd, so the transitions from or to them are unreliable.", "The onsets share the error of HSE06's gap. In our tests on 35 oxides of early transition metals to which it gave over 4 eV, HSE06's gap was always wider than the measured one, mostly an edge of absorption, by 1.0 eV on average.", "The remaining notes are on the crystal's structure and ground state.", "In a wide-gap oxide of Ti, V, Nb, Ta, Mo or W, the gap in r²SCAN is typically 0 to 15% below the measured edge of absorption, by our tests.", "r²SCAN can choose the wrong magnetic order, or give one to a crystal that really has none."], "caution": "The crystal's structure or ground state is in some doubt; see the notes after the results.", "structure": {"cell": {"a": 5.286, "b": 6.914, "c": 10.677, "alpha": 93.98, "beta": 103, "gamma": 112.46}, "sites": [["K", "2i", 0.19, 0.3055, 0.0567], ["Gd", "2i", 0.3075, 0.1866, 0.4382], ["Mo", "2i", 0.0424, 0.4279, 0.6714], ["Mo", "2i", 0.4249, 0.0618, 0.7832], ["O", "2i", 0.0544, 0.3573, 0.306], ["O", "2i", 0.175, 0.0595, 0.6295], ["O", "2i", 0.2387, 0.4102, 0.8185], ["O", "2i", 0.2544, 1.0018, 0.9042], ["O", "2i", 0.2727, 0.8124, 0.4147], ["O", "2i", 0.2827, 0.4831, 0.5679], ["O", "2i", 0.2882, 0.6945, 0.1579], ["O", "2i", 0.4301, 0.1267, 0.2493]], "relaxed_in": "r²SCAN", "starting_structure": "a calculated one from the Materials Project"}, "values": {"refractive_index_at_long_wavelengths": 2.02, "electronic_permittivity": 4.07, "refractive_index_at_589_nm": 2.07, "refractive_index_at_589_nm_by_polarisation": {"at 25° from b": 2.04, "at 53° from a": 2.07, "at 38° from a": 2.09}, "birefringence_at_long_wavelengths": 0.04, "birefringence_at_589_nm": 0.043, "abbe_number": 29, "onset_of_direct_absorption_at_1_per_μm_eV": 4.99, "onset_above_band_gap_eV": 0.07, "onset_of_direct_absorption_at_10_per_μm_eV": 5.17, "direct_absorption_at_589_nm_per_μm": 0, "efficiency_of_an_ideal_solar_cell_0.5_μm_thick_by_direct_absorption_percent": 0.0}, "ground_state": {"method": "r²SCAN", "program": "dft", "energy_above_hull_meV_per_atom": 0, "magnetic_order": "antiferromagnetic", "kind_of_order_is_decided_in_this_method": false}, "notes_on_the_results": {"notes": ["Every transition is moved up by 1.09 eV, which makes the least direct gap 4.93 eV, as in HSE06. That is also its band gap, to within 0.02 eV.", "The transition across r²SCAN's least direct gap, at Γ, is forbidden or nearly so: its Kane energy 2|p|²/m is under 0.01 eV. The first transition at that point whose mean Kane energy is 1 eV or more lies 1.10 eV higher.", "Some polarisation reaches 1 per μm at 4.96 eV, and at 5.05 eV all of them do, a spread of 0.09 eV. The first polarisation lies at 42° from b and the last at 38° from a, 75° apart.", "Up to 12 eV, the mean ε₂, smoothed, has peaks of 6.3 at 6.1 eV and 6.0 at 9.4 eV.", "The remaining notes are on the crystal's structure and ground state.", "The magnetic order is undecided, since the lowest states are too close to rank with confidence."]}, "run_times": {"this_property": ["HSE06 single point with band energies (24 atoms, 18 k-points, bands at 7 k-points, spin-polarised): 1.7 min on 16 vCPUs (AMD EPYC).", "r²SCAN single point with independent-particle optics, 2 runs (24 atoms, 126 k-points, spin-polarised): 3.1 min (1 k-point for the optics, 86 empty bands) and 20 min (118 empty bands) on 16 vCPUs.", "Together these used 6.5 vCPU-hours."]}}